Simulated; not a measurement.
{"formula": "BiSb2Te3", "space_group": "P-3m1", "property": "vacancy", "of": {"defect": "Sb vacancy", "charge": 0}, "method": {"name": "r²SCAN+rVV10 supercell, relaxed in a fixed cell", "program": "dft", "known_error": "In 25 pure metals the vacancy's energy was 0.3 eV from the measured one on average and up to 1.1 eV off; no alloy or metallic compound was checked, and of magnetic compounds only two oxides, whose O vacancies were 0.3 and 0.9 eV too high."}, "notes": ["An element's sites are numbered in the order in which the structure lists them.", "The values leave out spin–orbit coupling."], "caution": "The crystal's structure or ground state is in some doubt; see the notes after the results.", "structure": {"cell": {"a": 4.34, "c": 24.476}, "sites": [["Bi", "2c", 0, 0, 0.1322], ["Sb", "2d", "1/3", "2/3", 0.2963], ["Sb", "2d", "1/3", "2/3", 0.5309], ["Te", "2c", 0, 0, 0.3647], ["Te", "2d", "1/3", "2/3", 0.061], ["Te", "2d", "1/3", "2/3", 0.7833]], "relaxed_in": "r²SCAN+rVV10", "starting_structure": "a calculated one from the Open Quantum Materials Database"}, "values": {"formation_energy_with_its_atom_put_in_its_element_eV": null, "element_as": null, "change_of_net_moment_muB": null}, "ground_state": {"method": "r²SCAN+rVV10", "program": "dft", "energy_above_hull_meV_per_atom": 7, "magnetic_order": "none"}, "notes_on_the_results": {"notes": ["Its energy isn't settled. It seems to shift the Fermi level of so small a supercell, which can make its energy far too high. In a supercell of 84 atoms that repeats every 11.5 Å, the calculation gave 0.75 eV for the vacancy on Sb1, against rhombohedral Sb (space group R-3m). A lone vacancy's energy in this crystal may be very different, so nothing here counts as a value. A learned potential (PET-OMat) gave DFT its first guess.", "The remaining notes are on the crystal's structure and ground state.", "The ground state's bands, in r²SCAN+rVV10, touch or overlap only slightly, and that functional can close a real gap.", "Spin–orbit coupling takes the ground state's density of states at the Fermi level from 0.01 to 0.07 per eV per atom."]}, "run_times": {"this_property": ["The learned potential PET-OMat, relaxations of a supercell with a vacancy (83 atoms, 2 defect positions): 28 s on 16 vCPUs (Intel Xeon).", "r²SCAN+rVV10 relaxation in a fixed cell, 4 runs (4 k-points): from 1.9 min (83 atoms, 6 steps) to 3.7 min (83 atoms, spin-polarised, 6 steps) on 16 vCPUs (Intel Xeon), summing to 10 min.", "r²SCAN+rVV10 single point, 6 runs (83 atoms): from 2.2 min (4 k-points, spin-polarised) to 4.9 min (24 k-points) on 16 vCPUs (Intel Xeon), summing to 20 min.", "r²SCAN+rVV10 single point (83 atoms, 4 k-points): 11 min on 4 vCPUs (AMD EPYC 7R43).", "r²SCAN+rVV10 single point, 2 runs (12 atoms): 9 s (28 k-points) and 56 s (168 k-points) on 4 vCPUs (AMD EPYC 9R45).", "Together these used 9.0 vCPU-hours.", "Its runs, timed or not, include those on the perfect crystal, but not any shared ones behind its element's energy."]}}